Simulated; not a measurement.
{"formula": "EuPdCuP2", "space_group": "I-4m2", "property": "relaxed structure and formation energy", "method": {"name": "r²SCAN", "program": "dft", "known_error": "On compounds other than oxides and halides in our tests, it missed measured formation enthalpies by 0.06 eV per atom and volumes by 1.6% on average. Its competing phases and elements may have used any of our builds. Put on one zero, their energies agreed within 0.13 meV per atom in nine of ten, but about one magnetic run in fifty ended in another state."}, "notes": ["A learned potential took the relaxation's first steps, and DFT finished it. No distortion of lower symmetry was looked for, except any that an order of spins or orbitals brings, so the crystal may be unstable against one.", "The hull is built from a list of measured and predicted phases of these elements, in the same method. Most of those were relaxed by a learned potential and then loosely by DFT, which in a few left the potential's cell as it was.", "In our tests the cohesive energies of 22 transition metals missed by 0.4 eV per atom on average, and a compound carries its elements' errors in proportion.", "The states at the Fermi level are averaged over about 0.1 eV.", "Our list of phases has no other structure of this formula, so none was compared.", "r²SCAN puts Eu's filled 4f levels too high, which narrows the gap of a compound of divalent Eu or closes it, and its volume can be 5% too small.", "r²SCAN can choose the wrong magnetic order in a metal."], "caution": "Some of these results are doubtful; see the notes after them.", "structure": {"cell": {"a": 4.082, "c": 9.917}, "sites": [["Eu", "2a", 0, 0, 0], ["Pd", "2c", 0, 0.5, 0.25], ["Cu", "2d", 0, 0.5, 0.75], ["P", "4e", 0, 0, 0.3856]], "relaxed_in": "r²SCAN", "before_relaxation": {"source": "a calculated one from the Open Quantum Materials Database", "space_group": "I-4m2", "cell": {"a": 4.109, "c": 9.734}, "sites": [["Eu", "2a", 0, 0, 0], ["Pd", "2c", 0, 0.5, 0.25], ["Cu", "2d", 0, 0.5, 0.75], ["P", "4e", 0, 0, 0.3854]]}}, "values": {"formation_energy_eV_per_atom": -0.859, "energy_above_hull_meV_per_atom": 0, "cohesive_energy_eV_per_atom": 4.25, "band_gap_eV": 0.0, "states_at_fermi_level_per_eV_per_atom": 0.37, "unenhanced_sommerfeld_coefficient_mJ_per_K2_per_mol_of_atoms": 0.86, "density_g_per_cm3": 7.72, "volume_Å3_per_atom": 16.52, "magnetic_order": "ferromagnetic", "kind_of_order_is_decided_in_this_method": false, "net_moment_μB_per_formula_unit": 6.78, "dimensions_of_bonding": 3, "is_polar": false, "nearest_neighbours_Å": {"P–P": 2.27, "Cu–P": 2.44, "Pd–P": 2.44, "Eu–P": 3.1}, "neighbours": {"Eu": "8 P at 3.10 Å, 4 Pd at 3.21 Å and 4 Cu at 3.21 Å [2 more P at 3.82 Å]", "Pd": "4 P at 2.44 Å, 4 Cu at 2.89 Å and 4 Eu at 3.21 Å [PdP₄ tetrahedron]", "Cu": "4 P at 2.44 Å, 4 Pd at 2.89 Å and 4 Eu at 3.21 Å [CuP₄ tetrahedron]", "P": "1 P at 2.27 Å, 2 Pd at 2.44 Å, 2 Cu at 2.44 Å and 4 Eu at 3.10 Å"}, "lowest_mixture_of_other_formulas": [{"formula": "EuPd2P2", "space_group": "I4/mmm", "share_of_atoms": 0.5, "formation_energy_eV_per_atom": -0.985, "structure_is_from": "the Materials Project"}, {"formula": "Eu2Cu3P4", "space_group": "Ibam", "share_of_atoms": 0.36, "formation_energy_eV_per_atom": -0.79, "structure_is_by_analogy": true}, {"formula": "EuCu4P2", "space_group": "P4_2/mnm", "share_of_atoms": 0.14, "formation_energy_eV_per_atom": -0.529, "structure_is_by_analogy": true}], "energy_above_that_mixture_meV_per_atom": -8}, "notes_on_the_results": {"notes": ["Through its 8 P, Eu shares faces with 4 Eu, edges with 4 Eu, 4 Pd and 4 Cu, and corners with 8 Pd and 8 Cu. Through its 4 P, Pd shares edges with 4 Eu and 4 Cu, and corners with 8 Eu and 4 Pd (Pd–P–Pd 113°). Through its 4 P, Cu shares edges with 4 Eu and 4 Pd, and corners with 8 Eu and 4 Cu (Cu–P–Cu 113°).", "The formation energy is relative to distorted bcc Eu (antiferromagnetic in r²SCAN), fcc Pd (ferromagnetic in r²SCAN, unlike the real metal; the moments lower that metal by about 10 meV per Pd atom), fcc Cu and black P (measured enthalpies usually start from red P or else from white P, which lies higher).", "The relaxed crystal is itself among the listed phases, one from OQMD.", "The magnetic order is undecided, since the lowest states are too close to rank with confidence."]}, "run_times": {"relaxation_and_ground_state": ["The learned potential PET-OMat, first guess at the structure, which DFT may not use (5 atoms): 11 s on 4 vCPUs (AMD EPYC).", "r²SCAN single point, 9 runs (spin-polarised): from 9 s (5 atoms, 128 k-points) to 33 s (5 atoms, 1,125 k-points) on 4 vCPUs (Intel Xeon), summing to 2.9 min.", "r²SCAN single point, 2 runs (10 atoms, spin-polarised): 16 s (256 k-points, light settings) and 31 s (576 k-points) on 16 vCPUs (Intel Xeon).", "r²SCAN relaxation (5 atoms, 512 k-points, spin-polarised, 5 steps): 24 s on 4 vCPUs (Intel Xeon).", "r²SCAN single point with band energies (5 atoms, 1,152 k-points, bands at 284 k-points, spin-polarised): 19 s on 16 vCPUs (Intel Xeon).", "Together these used 31 vCPU-minutes."]}}